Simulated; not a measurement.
{"molecule": "BH3(OH2)", "what": "The cross section and rate for the ionisation of aquatrihydridoboron by electrons, with its polarisability, in the gas", "formula": "H5BO", "ligands": {"OH2": "aqua"}, "about": "Each species is calculated as one molecule in vacuum, in its lowest form found. Molecules are chosen to fill series, and some have never been made.", "series": ["The ions of MH3(OH2), in the gas", "The ions of B(OH2)X3, in the gas", "The ions of BH3L (L neutral), in the gas", "The ions of BHₙ(OH2), in the gas"], "method": {"structure": "The lowest form found of the neutral, a singlet, from starts that the learned potential OrbMol-v2 proposed. It was relaxed in ωB97X-D3(BJ), in PySCF.", "cross_section": "The binary-encounter-Bethe (BEB) model of Kim and Rudd (Phys. Rev. A 50, 3954), a formula with no fitted constant, on the binding and kinetic energies of Hartree–Fock orbitals from PySCF 2.15.1. Those are in def2-TZVP. The level with the largest share (100%) of the orbital that ωB97X-D3(BJ)'s ion lacks is moved to ωB97M-V's vertical ionisation energy, as is any that lies above that, and the others keep Hartree–Fock's energies, which are often too deep. The rates depend strongly on those levels, so they're rougher than the peak. It's the total over all the ions that a collision gives, but leaves out excitation followed by autoionisation. Orbitals of like energies are listed together.", "on_G₀W₀'s_levels": "The same sum, on ωB97X-D3(BJ)'s orbitals in that basis, with their binding energies from PySCF's G₀W₀ (density-fitted, by analytic continuation), and with no level moved. Each estimates a band of the photoelectron spectrum, without spin–orbit coupling, though beyond about 20 eV a real band often breaks up into satellites. Levels that DFT puts deeper than 40 eV only keep DFT's energies, and are marked so. A level's make-up is Löwdin's, in the free atoms' orbitals.", "dipole_and_polarisability": "ωB97M-V without its VV10 term, in PySCF, with all electrons in x2c-TZVPPall and diffuse functions. The polarisability is the electronic part alone, from the dipole in small static fields."}, "checks_against_measurements": ["On 13 measured peak cross sections of main-group molecules (etchants, CO2 and halides of Si, Ga, Ge and Sn), BEB on Hartree–Fock's levels is off by a mean of 1.54 Å² (20.6%), and it misses the limits that were set beforehand (20% in values, 50% in their differences, and 85% of those with the right sign). Its mean signed error is -9.8%, and its largest is 3.71 Å². Its differences between related molecules are 38% off, and 10 of the 11 that are clearly not zero have the right sign. On those 13, BEB on G₀W₀'s levels is off by 22.7%, and misses the limits too. On 7 more (alcohols, oxides of nitrogen and C2H2), which are too few to judge, the two are off by 12.5% and 20.6%, or 16.1% and 19.5% with a rough value for SiMe4.", "The rates, and the cross sections away from the peak, aren't checked.", "On 240 measured photoelectron bands up to 20 eV, of 50 small closed-shell molecules with no metal (matched in order), G₀W₀ is off by a mean of 0.24 eV (1.6%) and at most 1.0 eV, which passes the limit of 3% that was set beforehand. On 58 measured first bands of closed shells, many with heavy atoms, G₀W₀ is off by a mean of 0.15 eV (1.3%) and at most 0.5 eV, which passes the limit of 3% that was set beforehand. Radicals' aren't checked.", "On 16 measured polarisabilities (of hydrides, halides, three metallocenes and OsO4), ωB97M-V is off by a mean of 0.31 Å³ (3.6%), which passes the limit of 6% that was set beforehand, as do its trends. It had no case like this one, so this counts as unchecked."], "vertical_ionisation_energy_eV": {"ωB97M-V": 11.13, "PBE0-D3(BJ)": 10.93, "r²SCAN-D4": 10.8, "B2GP-PLYP-D3(BJ)": 11.12, "CCSD(T)": 11.27}, "Hartree–Fock_orbitals_[binding_eV,kinetic_eV,electrons]": [[11.8, 22.0, 2, "moved to the ionisation energy"], [12.0, 19.8, 2], [15.3, 41.5, 2], [17.7, 54.7, 2], [20.5, 42.8, 2], [22.0, 49.3, 2], [39.4, 71.5, 2], [205.7, 296.7, 2], [562.1, 794.4, 2]], "BEB_cross_section_Å²": {"12 eV": 0.112, "15 eV": 0.815, "20 eV": 2.0, "30 eV": 3.82, "50 eV": 5.25, "70 eV": 5.56, "100 eV": 5.4, "200 eV": 4.29, "500 eV": 2.53, "1000 eV": 1.54}, "its_peak": {"eV": 74, "Å²": 5.56}, "BEB_rate_coefficient_for_Maxwellian_electrons_m³_per_s": {"kT = 2 eV": {"value": 1.1e-16, "with_the_methods'_highest_and_lowest_ionisation_energies": [1e-16, 1.3e-16]}, "kT = 3 eV": {"value": 1e-15, "with_the_methods'_highest_and_lowest_ionisation_energies": [9.8e-16, 1.1e-15]}, "kT = 5 eV": {"value": 7.1e-15, "with_the_methods'_highest_and_lowest_ionisation_energies": [7e-15, 7.5e-15]}, "kT = 10 eV": {"value": 3.8e-14, "with_the_methods'_highest_and_lowest_ionisation_energies": [3.8e-14, 3.9e-14]}}, "on_G₀W₀'s_levels": {"G₀W₀_levels_[binding_eV,kinetic_eV,electrons,make-up]": [[11.4, 23.6, 2, "50% H 1s, 38% B 2p"], [11.6, 20.1, 2, "51% H 1s, 44% B 2p"], [14.3, 43.9, 2, "46% O 2p, 29% H 1s"], [16.2, 52.8, 2, "66% O 2p"], [19.0, 43.5, 2, "55% O 2p, 22% B 2s"], [21.2, 50.4, 2, "70% O 2p, 27% H 1s"], [34.9, 72.0, 2, "69% O 2s, 23% H 1s"], [185.2, 296.3, 2, "99% B 1s", "DFT's"], [525.6, 793.8, 2, "100% O 1s", "DFT's"]], "BEB_cross_section_Å²": {"12 eV": 0.119, "15 eV": 0.852, "20 eV": 2.15, "30 eV": 4.08, "50 eV": 5.58, "70 eV": 5.89, "100 eV": 5.72, "200 eV": 4.54, "500 eV": 2.67, "1000 eV": 1.62}, "its_peak": {"eV": 73, "Å²": 5.89}, "BEB_rate_coefficient_for_Maxwellian_electrons_m³_per_s": {"kT = 2 eV": 1.1e-16, "kT = 3 eV": 1.1e-15, "kT = 5 eV": 7.6e-15, "kT = 10 eV": 4.1e-14}, "agreement": "Its first level, at 11.36 eV, is 2% above ωB97M-V's vertical ionisation energy. Its peak is 6% above that on Hartree–Fock's levels, and its rate at kT = 3 eV is 5% above theirs."}, "in_ωB97M-V": {"dipole_moment_D": 4.33, "mean_polarisability_Å³": 4.14}, "atoms_in_ωB97X-D3(BJ)_Å": "B 0.000 0.000 0.000; H -0.091 -0.990 -0.691; H -0.960 0.727 -0.003; H 0.548 -0.155 1.062; O 1.155 0.955 -0.845; H 0.825 1.117 -1.737; H 1.971 0.447 -0.929", "run_times": ["ωB97X-D3(BJ) relaxations of a neutral species, with its vibrations, and its single points in four functionals and with spin–orbit coupling, and its ions at that structure, its Hartree–Fock orbitals and its dipole in small fields, in PySCF (7 atoms): 64 s on 4 vCPUs (Intel Xeon).", "ωB97X-D3(BJ) single points of a neutral and its cation, with the neutral's Hartree–Fock orbitals and G0W0 levels, in PySCF (7 atoms): 11 s on 4 vCPUs (AMD EPYC)."]}